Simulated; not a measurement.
{"formula": "KTlZrF6", "space_group": "P-31c", "property": "refractive index and optical absorption", "method": {"name": "r²SCAN by independent particles, moved to HSE06's gap, without excitons, local fields, phonons or spin–orbit coupling", "program": "dft", "known_error": "In our tests on 54 crystals with direct gaps over 1.2 eV, it missed the refractive index measured below the gap by 3% on average, while Abbe numbers were about a quarter too high, and absorption near the edge was often only half the measured."}, "notes": ["If p, d or f levels of Tl form a band edge, spin–orbit coupling mixes them, which can shrink the spread between polarisations.", "The onsets share the error of HSE06's gap. In our tests on ten halides of Tl or Pb, HSE06 without spin–orbit coupling missed the measured gap by 0.3 eV on average, either way.", "In our tests on five halides of Tl or Pb, HSE06's gap with the coupling was 0.4 to 1.0 eV narrower than the measured one.", "The remaining notes are on the crystal's structure and ground state.", "The gap of a halide in r²SCAN is typically 25 to 35% too narrow, by our tests.", "With spin–orbit coupling a gap in r²SCAN is usually too narrow, so it needn't be nearer the real one than the gap without."], "caution": "Some of these results are doubtful; see the notes after them.", "values": {"refractive_index_at_long_wavelengths": 1.53, "electronic_permittivity": 2.34, "refractive_index_at_589_nm": 1.55, "refractive_index_at_589_nm_by_polarisation": {"across c": 1.55, "along c": 1.54}, "birefringence_at_long_wavelengths": 0.012, "birefringence_at_589_nm": 0.01, "abbe_number": 46, "onset_of_direct_absorption_at_1_per_μm_eV": 6.07, "onset_above_band_gap_eV": 0.02, "onset_of_direct_absorption_at_10_per_μm_eV": 6.55, "direct_absorption_at_589_nm_per_μm": 0, "efficiency_of_an_ideal_solar_cell_0.5_μm_thick_by_direct_absorption_percent": 0.0}, "structure": {"cell": {"a": 6.497, "c": 9.752}, "sites": [["K", "2c", "1/3", "2/3", 0.25], ["Tl", "2b", 0, 0, 0], ["Zr", "2d", "2/3", "1/3", 0.25], ["F", "12i", 0.0718, 0.4099, 0.6358]], "relaxed_in": "r²SCAN", "starting_structure": "a calculated one from the Alexandria database"}, "ground_state": {"method": "r²SCAN", "program": "dft", "energy_above_hull_meV_per_atom": 52, "magnetic_order": "none"}, "notes_on_the_results": {"notes": ["Every transition is moved up by 0.80 eV, which makes the least direct gap 6.05 eV, as in HSE06. That is also its band gap.", "The transition across r²SCAN's least direct gap, at Γ, is allowed: its Kane energy 2|p|²/m is 1.78 eV, as a mean over polarisations (0.00 across c and 5.3 along c).", "Some polarisation reaches 1 per μm at 6.05 eV, and at 7.11 eV all of them do, a spread of 1.06 eV. By axis, it is first reached at 7.11 eV across c and 6.05 eV along c.", "Up to 13 eV, the mean ε₂, smoothed by 0.1 eV, has 5 peaks, of which the lowest in energy and the most prominent are 0.99 at 6.7 eV, 2.2 at 7.4 eV, 3.9 at 8.4 eV and 4.6 at 9.2 eV.", "Spin–orbit coupling, which is left out, narrows the least direct gap by 0.21 eV, and may move the onsets by as much."]}, "run_times": {"this_property": ["HSE06 single point with band energies (18 atoms, 18 k-points, bands at 3 k-points): 38 s on 16 vCPUs (Intel Xeon).", "r²SCAN single point with independent-particle optics (18 atoms, 48 k-points, 155 bands, k·p interpolation between the k-points): 97 s on 4 vCPUs (Intel Xeon).", "r²SCAN single point with independent-particle optics (18 atoms, 48 k-points, 1 k-point for the optics, 51 empty bands): 20 s on 4 vCPUs (Intel Xeon).", "Together these used 18 vCPU-minutes."]}}